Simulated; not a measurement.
{"material": "amorphous Ta₇₅Al₁₄Zr₁₁ oxide", "family": "amorphous high-κ oxides", "design": {"base": "Ta", "second": "Al", "second_percent": 14, "third": "Zr", "third_percent": 11, "fourth": null, "fourth_percent": 0, "nitrogen": 0}, "nominal_atomic_percent": {"Al": 4.24, "O": 69.74, "Ta": 22.69, "Zr": 3.33}, "method": "One cell of this glass, which learned potentials quenched from the melt and DFT then relaxed. One cell's values scatter about the glass's. Springs kept the hot anions from pairing. So fast a quench leaves more disorder than a real glass has, and the composition may really crystallise or unmix. VASP then calculated the cells in r²SCAN+rVV10 at one k-point, without spin. A cell counts as relaxed if no force is over 0.15 eV/Å. A learned potential proposes how the ions follow a strain or a field, and directions in which it slides are pinned. That can leave one cell's modulus a fifth too high. The moduli are Voigt's averages, an upper bound. Neighbours are counted within 1.32 times the cation's usual distance to its three nearest anions, and their means are over the cations. The mean bond length averages each kind of bond's median. The formation energy is from the elements' crystals and molecules, whose runs had their own cutoff and k-meshes, with no correction. The electrons' responses are plain r²SCAN's. The spectrum is of independent electrons on a finer mesh, with the empty bands raised by HSE06's shift. Tauc's line is fitted where α is 30,000 to 200,000 per cm, and no gap is given where it ends well below the cells' lowest transitions. The index is at 633 nm, from ε∞ in a finite field, with that spectrum's dispersion.", "check_against_measurements": {"summary": "Against measurements on dense films and bulk glasses of oxides and oxynitrides, this method's mean error, and its root-mean-square error in a change, were: density 1% low and 5% (45 cases); Young's modulus 18% low and 21% (29 cases); index 1% high and 3% (34 cases); dielectric constant κ 3% low and 37% (76 cases); Tauc gap 13% low and 23% (31 cases, and 1 with no value). Over amorphous materials of all sorts, they were 1% high and 2% for 50 bond lengths, and 1% high and 13% for 53 coordination numbers. No formation energy or thermal conductivity was compared.", "properties": {"density": {"bar": "met", "least_change_taken_as_resolved": "12%"}, "Young's modulus": {"bar": "missed, with an error in a change of 21% (23% among films), against a bar of 11% and 64% for predicting no change", "least_change_taken_as_resolved": "26%"}, "refractive index": {"bar": "missed, with an error in a change of 4.1% among films, against a bar of 3.5% and 19% for predicting no change", "least_change_taken_as_resolved": "7%"}, "dielectric constant κ": {"bar": "missed, with an error in a change of 37% (45% among films), against a bar of 15% and 90% for predicting no change", "least_change_taken_as_resolved": "57%"}, "Tauc gap": {"bar": "missed, with an error in a change of 23%, against a bar of 9% and 39% for predicting no change", "least_change_taken_as_resolved": "26%"}, "mean bond length": {"bar": "missed, with an error in a change of 2.7% among films, against a bar of 2% and 22% for predicting no change", "least_change_taken_as_resolved": "4%"}, "mean coordination number": {"bar": "missed, with an error in a change of 13% (15% among films), against a bar of 10% and 69% for predicting no change", "least_change_taken_as_resolved": "17%"}}}, "atoms_in_the_cell": {"Al": 4, "O": 72, "Ta": 24, "Zr": 3}, "density_g_per_cm3": 6.592, "youngs_modulus_gpa": 80.57, "mean_coordination": 5.419, "mean_bond_length_angstrom": 1.958, "formation_energy_ev_per_atom": -3.069, "static_dielectric_constant": 14.4, "refractive_index": 2.001, "tauc_gap_ev": 4.761, "bulk_modulus_gpa": 72.765, "shear_modulus_gpa": 30.624, "electronic_dielectric_constant": 3.851, "hse06_gap_between_levels_at_gamma_ev": 4.607, "failures": [], "structure_from_the_learned_potential": {"cubic_cell_side_angstrom": 11.432, "positions_angstrom": {"Al": [[1.281, 7.05, 1.246], [5.024, 4.163, 7.007], [11.303, 4.957, 7.401], [6.546, 8.365, 7.675]], "O": [[4.281, 8.253, 3.806], [1.942, 10.9, 1.965], [11.316, 6.565, 8.303], [6.418, 3.723, 9.3], [8.271, 3.364, 1.75], [3.783, 5.217, 6.166], [0.223, 0.672, 5.449], [10.597, 0.995, 2.911], [3.942, 9.593, 1.108], [11.066, 3.669, 0.906], [6.852, 9.014, 10.881], [9.736, 10.04, 4.015], [6.867, 6.042, 10.76], [4.292, 6.908, 10.826], [5.229, 8.477, 8.913], [5.537, 2.141, 3.103], [9.886, 3.949, 7.547], [2.147, 10.115, 4.637], [1.294, 4.036, 7.671], [5.921, 7.737, 1.291], [6.925, 4.326, 6.891], [8.922, 3.617, 10.154], [8.84, 10.758, 6.156], [11.336, 5.64, 5.758], [4.168, 0.963, 1.247], [10.084, 8.262, 6.624], [0.845, 10.898, 10.728], [1.447, 1.623, 0.672], [6.409, 6.244, 3.872], [1.968, 7.617, 6.521], [3.396, 1.502, 9.991], [8.598, 8.694, 1.748], [11.135, 8.952, 9.106], [3.108, 1.211, 4.89], [9.231, 7.525, 10.65], [8.23, 6.082, 1.713], [1.828, 3.775, 10.303], [0.232, 8.13, 4.172], [3.145, 3.303, 1.77], [11.017, 9.796, 1.652], [6.523, 0.796, 5.522], [9.182, 7.569, 4.148], [9.496, 11.381, 8.857], [1.408, 7.713, 11.04], [4.507, 3.907, 11.005], [2.566, 6.403, 8.758], [5.75, 0.646, 8.711], [7.342, 7.716, 6.218], [7.676, 3.917, 4.353], [11.024, 7.026, 1.715], [2.716, 9.151, 8.896], [3.598, 10.682, 6.935], [6.257, 10.115, 7.374], [6.988, 9.252, 4.266], [1.76, 5.41, 1.179], [4.405, 10.467, 10.356], [0.857, 10.733, 7.513], [4.594, 10.856, 3.589], [8.894, 1.802, 5.031], [5.094, 5.747, 8.25], [6.036, 1.978, 11.346], [8.569, 6.038, 8.474], [2.341, 1.501, 7.239], [5.766, 4.44, 1.849], [2.109, 8.114, 2.347], [4.082, 3.266, 8.285], [5.3, 2.887, 5.74], [9.862, 1.165, 0.222], [0.519, 1.574, 9.077], [8.145, 8.786, 8.422], [7.903, 2.103, 7.533], [4.942, 7.86, 6.438]], "Ta": [[1.586, 3.638, 0.669], [10.051, 0.442, 4.587], [5.2, 2.209, 9.684], [4.593, 10.279, 8.449], [7.728, 7.592, 0.54], [7.247, 2.678, 5.728], [9.594, 7.711, 8.851], [4.916, 1.004, 4.453], [1.431, 7.888, 9.25], [3.58, 6.704, 7.178], [5.038, 8.64, 11.278], [9.446, 2.949, 0.389], [8.259, 4.2, 8.398], [3.009, 9.59, 2.984], [2.102, 2.693, 8.633], [4.861, 2.726, 1.371], [8.63, 8.897, 5.299], [11.383, 11.216, 9.066], [2.009, 0.046, 6.019], [0.198, 7.437, 5.831], [5.27, 5.42, 10.161], [10.288, 8.415, 2.64], [5.844, 7.822, 4.636], [7.292, 4.856, 2.75]], "Zr": [[0.034, 0.243, 1.238], [2.942, 11.415, 0.186], [7.834, 0.061, 7.714]]}}, "structure_relaxed_by_dft": {"cubic_cell_side_angstrom": 11.397, "positions_angstrom": {"Al": [[1.287, 7.031, 1.222], [4.991, 4.164, 6.983], [11.258, 4.942, 7.361], [6.519, 8.316, 7.645]], "O": [[4.237, 8.22, 3.816], [1.93, 10.878, 1.97], [11.27, 6.543, 8.282], [6.397, 3.716, 9.288], [8.236, 3.321, 1.765], [3.77, 5.23, 6.144], [0.21, 0.685, 5.421], [10.521, 0.996, 2.883], [3.93, 9.569, 1.108], [11.045, 3.656, 0.931], [6.847, 8.996, 10.84], [9.728, 9.988, 3.982], [6.84, 6.022, 10.743], [4.267, 6.873, 10.82], [5.212, 8.419, 8.896], [5.575, 2.113, 3.121], [9.841, 3.939, 7.51], [2.122, 10.072, 4.628], [1.287, 4.043, 7.658], [5.904, 7.717, 1.294], [6.878, 4.33, 6.879], [8.913, 3.639, 10.14], [8.811, 10.711, 6.106], [11.297, 5.617, 5.721], [4.172, 0.946, 1.248], [10.048, 8.242, 6.61], [0.862, 10.855, 10.682], [1.466, 1.613, 0.668], [6.387, 6.22, 3.849], [1.935, 7.612, 6.548], [3.384, 1.48, 9.941], [8.575, 8.681, 1.749], [11.095, 8.947, 9.065], [3.077, 1.233, 4.843], [9.214, 7.508, 10.615], [8.234, 6.061, 1.698], [1.835, 3.771, 10.288], [0.257, 8.099, 4.131], [3.156, 3.278, 1.814], [11.007, 9.75, 1.619], [6.505, 0.788, 5.581], [9.182, 7.521, 4.136], [9.446, 11.349, 8.787], [1.406, 7.709, 10.992], [4.484, 3.851, 10.989], [2.549, 6.374, 8.761], [5.747, 0.627, 8.673], [7.316, 7.671, 6.184], [7.681, 3.938, 4.365], [10.993, 6.974, 1.677], [2.744, 9.123, 8.827], [3.607, 10.694, 6.881], [6.221, 10.057, 7.328], [6.969, 9.215, 4.228], [1.792, 5.401, 1.18], [4.402, 10.435, 10.318], [0.862, 10.717, 7.491], [4.584, 10.82, 3.6], [8.848, 1.793, 5.038], [5.073, 5.743, 8.235], [6.048, 1.952, 11.317], [8.529, 6.038, 8.44], [2.322, 1.517, 7.207], [5.756, 4.436, 1.839], [2.093, 8.095, 2.324], [4.072, 3.272, 8.28], [5.26, 2.879, 5.727], [9.841, 1.15, 0.186], [0.507, 1.583, 9.05], [8.107, 8.774, 8.383], [7.874, 2.124, 7.534], [4.927, 7.86, 6.431]], "Ta": [[1.601, 3.626, 0.697], [9.999, 0.43, 4.572], [5.188, 2.188, 9.665], [4.568, 10.236, 8.408], [7.713, 7.576, 0.532], [7.222, 2.693, 5.725], [9.557, 7.691, 8.807], [4.902, 1.002, 4.477], [1.419, 7.879, 9.2], [3.569, 6.704, 7.186], [5.025, 8.613, 11.236], [9.425, 2.931, 0.405], [8.227, 4.182, 8.395], [3.002, 9.561, 2.979], [2.09, 2.693, 8.618], [4.874, 2.701, 1.392], [8.602, 8.868, 5.271], [11.33, 11.185, 9.037], [1.997, 0.065, 5.984], [0.188, 7.417, 5.797], [5.243, 5.387, 10.146], [10.274, 8.37, 2.617], [5.818, 7.791, 4.622], [7.292, 4.838, 2.74]], "Zr": [[0.032, 0.243, 1.243], [2.927, 11.375, 0.182], [7.766, 0.067, 7.659]]}}, "run_times": ["melt and quench on the learned potential PET-MAD-S 1.6 (with VASP's single points, to correct its pressure), 6 runs (96 to 103 atoms): 3,680 to 10,828 s each on 4 vCPUs (AMD EPYC, Intel Xeon).", "r²SCAN+rVV10 relaxation in VASP, 6 runs (96 to 103 atoms): 229 to 1,781 s each on 16 vCPUs (AMD EPYC, Intel Xeon).", "r²SCAN response to a field in VASP, 4 runs (96 to 103 atoms): 1,005 to 2,879 s each on 16 vCPUs (AMD EPYC, Intel Xeon).", "r²SCAN+rVV10 force constants in VASP, 4 runs (96 to 103 atoms): 428 to 870 s each on 16 vCPUs (AMD EPYC, Intel Xeon).", "r²SCAN+rVV10 elastic constants in VASP, 6 runs (96 to 103 atoms): 802 to 1,560 s each on 16 vCPUs (AMD EPYC, Intel Xeon).", "HSE06 levels in VASP, 4 runs (96 to 103 atoms): 93 to 323 s each on 16 vCPUs (AMD EPYC).", "r²SCAN optical spectrum in VASP, 4 runs (96 to 103 atoms): 349 to 795 s each on 16 vCPUs (AMD EPYC, Intel Xeon).", "r²SCAN response to a field in VASP (again, by damped steps, as the Born charges had missed their sum rule) (103 atoms): 2,183 s on 16 vCPUs (AMD EPYC)."]}